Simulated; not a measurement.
{"formula": "GeO2", "space_group": "P4_12_12", "property": "point defect", "of": {"defect": "interstitial H"}, "method": {"name": "r²SCAN supercell at one k-point, searched from several starting structures in PBEsol, corrected for its size, and set against HSE06's band edges", "program": "VASP 6.6.1, with our DFT code for the band edges and the permittivity, and pydefect 0.10.1 for the correction"}, "notes": ["Charges from +1 to −1 were calculated, in a supercell of 48 atoms whose images lie 10.0 Å apart. There, at one mean-value k-point, away from Γ, VASP relaxed eleven defect structures with PBEsol, and then, with r²SCAN, the best at each charge that the defect held. A relaxation stops, often at its first step in the second functional, once it is predicted to gain under 4 meV more in the first or 8 meV in the second, and that gain is counted. One that runs out of steps may have up to 50 meV left. The size correction (after Kumagai and Oba) uses a static permittivity of 4.7 to 5.7 by axis.", "The remaining notes are on the crystal's structure and ground state.", "The gap in r²SCAN is typically 20 to 30% too narrow, by our tests."], "caution": "Some of these results are doubtful; see the notes after them.", "values": {"host_band_gap_eV": 5.45, "stable_charges": null, "transition_levels": [{"charges": "+1/0", "above_valence_band_eV": null, "below_conduction_band_eV": null}, {"charges": "0/-1", "above_valence_band_eV": null, "below_conduction_band_eV": null}], "formation_energy_with_fermi_level_at_valence_band_top_eV": {"+1": -2.5, "0": null, "-1": 6.85}, "formation_energy_with_fermi_level_in_mid_gap_eV": 0.23, "growth_for_these_energies": {"favours_the_defect": "most", "chemical_potentials_from_elements_at_0_K_eV": {"H": -0.71}, "in_equilibrium_with": ["H₂ gas at 1000 K and 1 bar"]}, "unpaired_electrons": {"+1": 0, "0": 1, "-1": 0}}, "structure": {"cell": {"a": 4.98, "c": 7.11}, "sites": [["Ge", "4a", 0.1742, 0.1742, 0], ["O", "8b", 0.1671, 0.7742, 0.4573]], "relaxed_in": "r²SCAN", "starting_structure": "a calculated one from the Materials Project"}, "ground_state": {"method": "r²SCAN", "program": "our DFT code", "energy_above_hull_meV_per_atom": 72, "magnetic_order": "none"}, "notes_on_the_results": {"notes": ["Aligned by the mean electrostatic potential, HSE06's valence-band top lies 0.86 eV below r²SCAN's, and its conduction-band bottom 0.37 eV above r²SCAN's, whose gap is 4.21 eV with the supercell's settings. Unless it is said below, a deep level stays put while those edges move, so its depth changes by that edge's shift.", "The charges' crossing (+1/−1) lies 4.68 eV above the valence-band top.", "At a charge of +1, it has 1 O at 1.04 Å. At a charge of −1, it has 1 Ge at 1.55 Å. At a charge of 0 the defect has the localised electron. 39% of its orbital is on one Ge, with 48% in all on four O nearby. The Ge's 4 bonds to O, of 1.75 to 1.80 Å, lengthen by between 0.06 and 0.42 Å. The Ge moves 0.24 Å relative to those neighbours. A bond breaks between one H and one O, which part from 1.04 to 1.74 Å. A bond forms between one H and one O, which close from 1.69 to 0.99 Å.", "The following capture's numbers are only for information, and aren't settled, since the energy of one of its two charges isn't. At a charge of 0 the defect can capture a hole from the valence-band top, which frees 4.23 eV. The atoms then move, by 6.7 amu^½ Å in mass-weighted distance, and give 2.06 eV to phonons, so the emission peaks at 2.18 eV. Of that relaxation, 0.33 eV is the correction for the cell's size, mostly for the ions' polarisation beyond it. The motion and its forces are only those within the cell. By the forces that set off that motion, the phonons' mean energy is 59 meV, and so the Huang–Rhys factor is 35. That makes the band 0.82 eV wide at half its height in the cold, and 0.91 eV at 300 K. The two states' parabolas cross 0.57 eV up, which is the classical barrier to capture without light. Any error in HSE06's gap passes into these energies.", "At a charge of 0 the electron is loosely trapped. In our tests such ones came out up to 1.1 eV deeper than in HSE06, so that charge's energy and levels aren't settled.", "These numbers aren't settled, and are only for information. The charges that came out stable are +1, 0 and −1. With the Fermi level at the valence-band top, the formation energy came out at 1.74 eV at a charge of 0. A localised carrier's energy is from an orbital of the distorted cell without it, and moves with its band edge from r²SCAN to HSE06. Counted from the valence-band top, the runs put the level (+1/0) at 4.24 eV and the level (0/−1) at 5.12 eV.", "H₂ is taken as no richer than at 1000 K and 1 bar, and all else is at 0 K. Steam and hydrogen's other gaseous compounds are counted only as solids at 0 K, so in a crystal that hydrogen reduces easily the true formation energy is higher. With the Fermi level less than 2.50 eV above the valence-band top its energy is below zero, so it would form until it had pushed the Fermi level back.", "Only the nearest neighbours are listed, so longer bonds may be left out. HSE06 often makes so wide a gap too narrow, by a few tenths of an eV or, in the widest, by over 2 eV, so levels may lie further from one edge or both than is given, and one just inside the true gap may be missed. The edges' error also passes into the formation energies of charged states, and of those with a shallow or localised carrier.", "The remaining notes are on the crystal's structure and ground state.", "The crystal lies 72 meV per atom above another structure of this formula, one from the Materials Project in space group P4_2/mnm."], "on_the_method": {"known_error": "This sort of defect wasn't checked systematically, but donors' levels deeper than 0.1 eV were 0.4 eV from measured ones on average, and anion vacancies' 0.6 eV; formation energies were 0.5 eV off for Schottky and Frenkel pairs, nearly all in halides, and a like calculation of neutral oxygen vacancies was 0.8 eV off."}}, "run_times": {"this_property": ["Our DFT code, r²SCAN single point (12 atoms, 64 k-points): 4 s on 4 vCPUs (AMD EPYC 9R45).", "Our DFT code, HSE06 single point (12 atoms, 32 k-points): 11 s on 16 vCPUs (AMD EPYC).", "Our DFT code, r²SCAN single point with band energies (12 atoms, 108 k-points, bands at 4 k-points): 6 s on 4 vCPUs (Intel Xeon 6975P-C).", "Our DFT code, r²SCAN DFPT Γ-point phonons, permittivity and Born charges with their ground state (12 atoms, 64 k-points, further k-points of its own for the field's response): 24 s on 16 vCPUs (AMD EPYC).", "pydefect, finite-size charge corrections, 18 runs: 2 to 3 s each on 4 vCPUs (AMD EPYC), summing to 45 s.", "Its runs, timed or not, include those on the perfect crystal, and any on an element, but not those behind its hull of competing phases."]}}